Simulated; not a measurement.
{"formula": "La5Au2Ga", "space_group": "I4/mcm", "property": "relaxed structure and formation energy", "method": {"name": "r²SCAN", "program": "our DFT code", "known_error": "On alloys and other crystals with few anions or none in our tests, it missed measured formation enthalpies by 0.05 eV per atom and volumes by 1.5% on average. Its competing phases and elements may have used any of our builds. Put on one zero, their energies agreed within 0.13 meV per atom in nine of ten, but about one magnetic run in fifty ended in another state."}, "notes": ["The values with spin–orbit coupling rest on a further run, with no atom moved and the spins started along c. All the others leave it out. In our tests on six compounds, our DFT code and VASP differed by 0.01 eV per atom on average in the coupling's effect on the formation energy.", "The hull is built from a list of measured and predicted phases of these elements, in the same method. Most of those were relaxed by a learned potential and then loosely by DFT, which in a few left the potential's cell as it was.", "In our tests the cohesive energies of 22 transition metals missed by 0.4 eV per atom on average, and a compound carries its elements' errors in proportion.", "The states at the Fermi level are averaged over about 0.1 eV.", "A label such as La1 counts that element's sites, in the structure's order.", "The formation energy is relative to double hcp La, fcc Au and α-Ga.", "Our list of phases has no other structure of this formula, so none was compared."], "caution": "Some of these results are doubtful; see the notes after them.", "structure": {"cell": {"a": 8.398, "c": 13.462}, "sites": [["La", "4c", 0, 0, 0], ["La", "16l", 0.1612, 0.6612, 0.149], ["Au", "8h", 0.3682, 0.8682, 0], ["Ga", "4a", 0, 0, 0.25]], "relaxed_in": "r²SCAN", "before_relaxation": {"source": "a calculated one from the Alexandria database", "space_group": "I4/mcm", "cell": {"a": 8.465, "c": 13.198}, "sites": [["La", "4c", 0, 0, 0], ["La", "16l", 0.162, 0.662, 0.1497], ["Au", "8h", 0.3693, 0.8693, 0], ["Ga", "4a", 0, 0, 0.25]]}}, "values": {"formation_energy_eV_per_atom": -0.617, "energy_above_hull_meV_per_atom": 35, "cohesive_energy_eV_per_atom": 4.28, "band_gap_eV": 0.0, "states_at_fermi_level_per_eV_per_atom": 0.96, "unenhanced_sommerfeld_coefficient_mJ_per_K2_per_mol_of_atoms": 2.26, "density_g_per_cm3": 8.1, "volume_Å3_per_atom": 29.67, "magnetic_order": "ferromagnetic", "kind_of_order_is_decided_in_this_method": false, "net_moment_μB_per_formula_unit": 0.95, "formation_energy_with_spin_orbit_eV_per_atom": -0.637, "band_gap_with_spin_orbit_eV": 0.0, "states_at_fermi_level_with_spin_orbit_per_eV_per_atom": 0.95, "dimensions_of_bonding": 3, "is_polar": false, "nearest_neighbours_Å": {"Au–Au": 3.13, "La–Au": 3.17, "La–Ga": 3.37}, "neighbours": {"La1": "4 Au at 3.28 Å, 2 Ga at 3.37 Å and 8 La at 3.74 Å", "La2": "3 Au (1 at 3.17 and 2 at 3.18 Å), 2 Ga at 3.43 Å and 7 La at 3.44 to 4.01 Å", "Au": "1 Au at 3.13 Å and 8 La (2 at 3.17, 4 at 3.18 and 2 at 3.28 Å)", "Ga": "10 La (2 at 3.37 and 8 at 3.43 Å)"}, "lowest_mixture_of_other_formulas": [{"formula": "La2Au", "space_group": "Pnma", "share_of_atoms": 0.5, "formation_energy_eV_per_atom": -0.632, "structure_is_from": "the Materials Project"}, {"formula": "La5Ga3", "space_group": "P4/ncc", "share_of_atoms": 0.333, "formation_energy_eV_per_atom": -0.557, "structure_is_from": "the Materials Project"}, {"formula": "LaAu", "space_group": "Cmcm", "share_of_atoms": 0.167, "formation_energy_eV_per_atom": -0.9, "structure_is_from": "the Materials Project"}], "energy_above_that_mixture_meV_per_atom": 35}, "notes_on_the_results": {"notes": ["DFT reaches this structure both by itself and after a learned potential has taken the relaxation's first steps. No distortion of lower symmetry was looked for, except any that an order of spins or orbitals brings, so the crystal may be unstable against one.", "A rougher run with slight opposed spins ended close enough in energy to parallel spins that those may not be the lowest, so the kind of order isn't decided.", "DFT often gives a metal weak moments that the real one lacks, so this one's may not be real."]}, "run_times": {"relaxation_and_ground_state": ["The learned potential PET-MAD, first guess at the structure, which DFT may not use (16 atoms): 13 s on 4 vCPUs (Intel Xeon).", "Our DFT code, r²SCAN single point, 7 runs (16 atoms): from 22 s (75 k-points, light settings) to 4.5 min (75 k-points, spin-polarised, light settings) on 4 vCPUs (Intel Xeon), summing to 13 min.", "Our DFT code, r²SCAN single point, 4 runs (16 atoms, spin-polarised): from 23 s to 67 s (both of those: 75 k-points, light settings) on 16 vCPUs, summing to 2.6 min.", "Our DFT code, r²SCAN relaxation, 3 runs (16 atoms): from 12 s (32 k-points, spin-polarised, 4 steps) to 2.2 min (5×5×5 k-mesh, spin-polarised, 6 steps) on 16 vCPUs, summing to 2.8 min.", "Our DFT code, r²SCAN single point with band energies (16 atoms, 200 k-points, bands at 61 k-points, spin-polarised): 97 s on 16 vCPUs (Intel Xeon).", "Our DFT code, r²SCAN single point with density of states (16 atoms, 75 k-points, 600-point k-mesh for the density of states, spin-polarised): 44 s on 16 vCPUs (Intel Xeon).", "Our DFT code, r²SCAN+SOC single point with density of states (16 atoms, 75 k-points, 600-point k-mesh for the density of states): 4.7 min on 16 vCPUs (Intel Xeon).", "Together these used 4.2 vCPU-hours."]}}